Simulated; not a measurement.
{"formula": "TaRuAs", "space_group": "Pnma", "property": "plasma frequency and Fermi velocity", "method": {"name": "r²SCAN", "program": "The DFT code and BoltzTraP2 26.3.1", "known_error": "In our tests on 28 metals, its plasma frequencies missed the measured ones by 13% in the median and were mostly too high, most of all in the magnets Fe and FeSn, at 1.7 and 2.6 times the measured."}, "notes": ["BoltzTraP2 interpolated the bands from 495 irreducible k-points. The sums over the Fermi surface are at 300 K, without spin–orbit coupling. The plasma frequency is Drude's, unscreened. All electrons are taken to have one mean free path λ, which isn't calculated. Correlations that make electrons heavier are left out."], "values": {"plasma_frequency_eV": 1.97, "rms_fermi_velocity_1e5_m_per_s": 3.26, "resistivity_times_mean_free_path_1e-16_ohm_m2": 42.7, "lowest_plasma_frequency_eV": 1.55, "highest_plasma_frequency_eV": 2.23, "resistivity_times_mean_free_path_along_best_axis_1e-16_ohm_m2": 36.3, "resistivity_times_mean_free_path_along_worst_axis_1e-16_ohm_m2": 64.6}, "structure": {"cell": {"a": 6.411, "b": 3.867, "c": 7.341}, "sites": [["Ta", "4c", 0.0247, 0.25, 0.1765], ["Ru", "4c", 0.1443, 0.25, 0.5631], ["As", "4c", 0.2629, 0.25, 0.8768]], "relaxed_in": "r²SCAN", "starting_structure": "a calculated one, made by putting other elements into a structure from the Materials Project or the Crystallography Open Database and relaxing it with the learned potential PET-OMat"}, "ground_state": {"method": "r²SCAN", "program": "dft", "energy_above_hull_meV_per_atom": 84, "magnetic_order": "none"}, "notes_on_the_results": {"notes": ["The plasma frequency is 2.23 eV along a, 2.06 along b and 1.55 along c, with a root mean square of 1.97. On their own k-mesh, these sums have 0.21 states per eV and atom at the Fermi level.", "The resistivity times λ is 36.3 × 10⁻¹⁶ Ω m² along a, 36.6 along b and 64.6 along c, with a harmonic mean of 42.7.", "The remaining notes are on the crystal's structure and ground state.", "The crystal lies 84 meV per atom above another structure of this formula, one built by analogy with a form of TaRuSb, in space group F-43m."]}, "run_times": {"this_property": ["r²SCAN single point with band energies, 5 runs (12 atoms, 240 k-points): from 7 s (bands at 84 k-points) to 20 s (bands at 495 k-points) on 16 vCPUs (AMD EPYC), summing to 66 s.", "BoltzTraP2, band interpolation and Boltzmann transport, 3 runs (12 atoms): from 4 s (5 bands, 84 irreducible k-points) to 4 s (6 bands, 495 irreducible k-points) on 4 vCPUs (AMD EPYC), summing to 12 s.", "Together these used 18 vCPU-minutes."]}}